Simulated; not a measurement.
{"formula": "MgIr3Si7", "space_group": "R-3c", "property": "plasma frequency and Fermi velocity", "method": {"name": "r²SCAN", "program": "The DFT code and BoltzTraP2 26.3.1", "known_error": "In our tests on 28 metals, its plasma frequencies missed the measured ones by 13% in the median and were mostly too high, most of all in the magnets Fe and FeSn, at 1.7 and 2.6 times the measured."}, "notes": ["BoltzTraP2 interpolated the bands from 189 irreducible k-points. The sums over the Fermi surface are at 300 K, without spin–orbit coupling. The plasma frequency is Drude's, unscreened. All electrons are taken to have one mean free path λ, which isn't calculated. Correlations that make electrons heavier are left out."], "values": {"plasma_frequency_eV": 2.78, "rms_fermi_velocity_1e5_m_per_s": 4.05, "resistivity_times_mean_free_path_1e-16_ohm_m2": 27.5, "lowest_plasma_frequency_eV": 2.78, "highest_plasma_frequency_eV": 2.79, "resistivity_times_mean_free_path_along_best_axis_1e-16_ohm_m2": 26.9, "resistivity_times_mean_free_path_along_worst_axis_1e-16_ohm_m2": 28.6}, "structure": {"cell": {"a": 7.533, "c": 19.867}, "sites": [["Mg", "6b", 0, 0, 0], ["Ir", "18e", 0.3242, 0, 0.25], ["Si", "6a", 0, 0, 0.25], ["Si", "36f", 0.0121, 0.2009, 0.1373]], "relaxed_in": "r²SCAN", "starting_structure": "a measured one from the Crystallography Open Database"}, "ground_state": {"method": "r²SCAN", "program": "dft", "energy_above_hull_meV_per_atom": 1, "magnetic_order": "none"}, "notes_on_the_results": {"notes": ["The plasma frequency is 2.78 eV in the ab plane and 2.79 along c, with a root mean square of 2.78.", "The resistivity times λ is 26.9 × 10⁻¹⁶ Ω m² in the ab plane and 28.6 along c, with a harmonic mean of 27.5."]}, "run_times": {"this_property": ["r²SCAN single point with band energies, 5 runs (22 atoms, 162 k-points): from 11 s (bands at 32 k-points) to 36 s (bands at 320 k-points) on 16 vCPUs (AMD EPYC), summing to 1.9 min.", "BoltzTraP2, band interpolation and Boltzmann transport, 3 runs (22 atoms, 6 bands): from 4 s (32 irreducible k-points) to 4 s (189 irreducible k-points) on 4 vCPUs (AMD EPYC), summing to 12 s.", "Together these used 31 vCPU-minutes."]}}